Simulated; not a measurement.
{"formula": "ZrTi2NiPd3As4", "space_group": "Pm", "property": "Bader charges", "method": {"name": "r²SCAN, with Bader's analysis of the density", "program": "our DFT code", "known_error": "In our tests on over 100 crystals, our DFT code's and VASP's mean charges of an element differed by 0.01 e in the median, and by about 0.3 e at most, in perchlorates, where our DFT code's match a calculation with all the electrons."}, "notes": ["Sites are numbered by element in the order of the structure's list, and are given only where an element's atoms differ by 0.05 e or more.", "A Bader charge is not an oxidation state: in a salt it's usually smaller, and in an alloy it also counts how the atoms share the space.", "Our own script averages the atoms' charges, and gives any maximum of the density on a bond between two like atoms of a non-metal or metalloid to those atoms.", "Electrons between the atoms, as in an electride, count as an atom's unless the density has a maximum there."], "values": {"mean_charges_e": {"Zr": 1.72, "Ti": 1.45, "Ni": -0.12, "Pd": -0.43, "As": -0.8}, "charges_of_unlike_sites_e": {"Pd1": -0.5, "Pd2": -0.36, "Pd3": -0.43, "As1": -0.88, "As2": -0.96, "As3": -0.86, "As4": -0.51}, "mean_basin_volumes_Å3": {"Zr": 13.6, "Ti": 10.5, "Ni": 13.0, "Pd": 18.1, "As": 20.3}}, "structure": {"cell": {"a": 6.366, "b": 3.804, "c": 7.568, "beta": 91.69}, "sites": [["Zr", "1a", 0, 0, 0], ["Ti", "1b", 0.0789, 0.5, 0.3761], ["Ti", "1b", 0.5701, 0.5, 0.4935], ["Ni", "1a", 0.391, 0, 0.2487], ["Pd", "1a", 0.8992, 0, 0.6264], ["Pd", "1b", 0.1844, 0.5, 0.7527], ["Pd", "1b", 0.6794, 0.5, 0.1177], ["As", "1a", 0.3045, 0, 0.5503], ["As", "1a", 0.7824, 0, 0.3153], ["As", "1b", 0.2885, 0.5, 0.0833], ["As", "1b", 0.7465, 0.5, 0.7976]], "relaxed_in": "r²SCAN", "starting_structure": "a calculated one from the Open Quantum Materials Database"}, "ground_state": {"method": "r²SCAN", "program": "our DFT code", "energy_above_hull_meV_per_atom": 13, "magnetic_order": "none"}, "run_times": {"this_property": ["Our DFT code, r²SCAN single point with Bader charges (11 atoms, 480 k-points): 30 s on 16 vCPUs (AMD EPYC)."]}}